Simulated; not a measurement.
{"formula": "SiS2", "space_group": "Ibam", "property": "point defect", "of": {"defect": "Al on Si's site"}, "method": {"name": "r²SCAN+rVV10 supercell at one k-point, searched from several starting structures in PBEsol, corrected for its size, and set against HSE06's band edges", "program": "VASP 6.6.1, with our DFT code for the band edges and the permittivity, and pydefect 0.10.1 for the correction", "known_error": "Twenty-four acceptors' levels were 0.26 eV from measured ones on average, and mostly too deep; formation energies were 0.5 eV off for Schottky and Frenkel pairs, nearly all in halides, and a like calculation of neutral oxygen vacancies was 0.8 eV off."}, "notes": ["Charges from +1 to −1 were calculated, in a supercell of 48 atoms whose images lie 11.0 Å apart. There, at one mean-value k-point, away from Γ, VASP relaxed six defect structures with PBEsol, and then, with r²SCAN+rVV10, the best at each charge that the defect held. A relaxation stops, often at its first step in the second functional, once it is predicted to gain under 4 meV more in the first or 8 meV in the second, and that gain is counted. One that runs out of steps may have up to 50 meV left. The size correction (after Kumagai and Oba) uses a static permittivity of 3.7 to 7.7 by axis.", "The remaining notes are on the crystal's structure and ground state.", "The crystal lies 7 meV per atom above another structure of this formula, one from the Materials Project in space group P2_1/c, whose strongest bonds, judged by their lengths, form layers.", "A real form can lie above another if it is made at high pressure or temperature. DFT can also misrank two forms, as r²SCAN puts rutile above anatase, and hcp Co above bcc.", "The gap in r²SCAN+rVV10 is typically 20 to 30% too narrow, by our tests."], "caution": "Some of these results are doubtful; see the notes after them.", "values": {"host_band_gap_eV": 3.84, "stable_charges": [0, -1], "transition_levels": [{"charges": "0/-1", "above_valence_band_eV": 1.0, "below_conduction_band_eV": 2.84}], "formation_energy_with_fermi_level_at_valence_band_top_eV": {"+1": 1.93, "0": 1.18, "-1": 2.18}, "formation_energy_with_fermi_level_in_mid_gap_eV": 0.26, "growth_for_these_energies": {"favours_the_defect": "most", "chemical_potentials_from_elements_at_0_K_eV": {"Al": -3.15, "Si": -2.24}, "in_equilibrium_with": ["elemental S", "solid Al₂S₃ from the Materials Project"]}, "unpaired_electrons": {"0": 1, "-1": 0}, "capture_of_a_carrier": {"charge_before": 0, "captures": "electron", "zero_phonon_line_eV": 2.84, "relaxation_energy_eV": 0.1, "mean_phonon_energy_meV": null, "huang_rhys_factor": null, "classical_barrier_to_nonradiative_capture_eV": null, "emission_peak_if_radiative_eV": 2.74, "emission_width_at_300_K_eV": 0.17}}, "structure": {"cell": {"a": 5.537, "b": 9.543, "c": 5.524}, "sites": [["Si", "4a", 0, 0, 0.25], ["S", "8j", 0.211, 0.1184, 0]], "relaxed_in": "r²SCAN+rVV10", "starting_structure": "a measured one from the Crystallography Open Database"}, "ground_state": {"method": "r²SCAN+rVV10", "program": "our DFT code", "energy_above_hull_meV_per_atom": 7, "magnetic_order": "none"}, "notes_on_the_results": {"notes": ["Aligned by the mean electrostatic potential, HSE06's valence-band top lies 0.45 eV below r²SCAN+rVV10's, and its conduction-band bottom 0.29 eV above r²SCAN+rVV10's, whose gap is 3.10 eV with the supercell's settings. Unless it is said below, a deep level stays put while those edges move, so its depth changes by that edge's shift.", "At a charge of −1, it has 4 S at 2.25 Å, where Si had 4 S at 2.13 Å. At a charge of 0, with one unpaired electron and 77% of the atoms' spin on eight S, it has 4 S at 2.25 Å, where Si had 4 S at 2.13 Å.", "At a charge of 0 the defect can capture an electron from the conduction-band bottom, which frees 2.84 eV. The atoms then move, by 0.4 amu^½ Å in mass-weighted distance, and give 0.10 eV to phonons, so the emission peaks at 2.74 eV. Of that relaxation, 0.09 eV is the correction for the cell's size, mostly for the ions' polarisation beyond it. The motion and its forces are only those within the cell. They relax too little within the cell for the phonons' energy to be told from noise, but by a classical estimate the band is 0.17 eV wide at half its height at 300 K. As it came, that energy is 47 meV, for a Huang–Rhys factor of 2.1, which is only for information. The two states' parabolas cross 18.9 eV up, which is the classical barrier to capture without light. Any error in HSE06's gap passes into these energies. With so little relaxation the barrier can't be told from noise either. In our tests in GaN, this method's emission peaks were 0.15 to 0.9 eV too low.", "These further numbers aren't settled. At a charge of 0 the search for a trapped hole found one that is bound by 1.20 eV, but only 22% of it lies on its leading atom. The distortion that traps the hole costs 0.12 eV, so that its light would peak at 2.53 eV.", "With the Fermi level less than 1.66 eV below the conduction-band bottom its energy is below zero, so it would form until it had pushed the Fermi level back.", "At a charge of +1, where it isn't stable, the last carriers may be the band's own, which only so small a cell holds near the defect. Only the nearest neighbours are listed, so longer bonds may be left out. HSE06 often makes so wide a gap too narrow, by a few tenths of an eV or, in the widest, by over 2 eV, so levels may lie further from one edge or both than is given, and one just inside the true gap may be missed. The edges' error also passes into the formation energies of charged states, and of those with a shallow or localised carrier."]}, "run_times": {"this_property": ["Our DFT code, r²SCAN single point, 2 runs (6 atoms): 6 s (72 k-points) and 8 s (245 k-points) on 4 vCPUs (AMD EPYC).", "Our DFT code, r²SCAN single point with band energies, 3 runs (6 atoms): from 6 s (72 k-points, bands at 18 k-points) to 11 s (72 k-points, bands at 97 k-points) on 4 vCPUs (AMD EPYC), summing to 24 s.", "Our DFT code, HSE06 single point with band energies (6 atoms, 32 k-points, bands at 2 k-points): 6 s on 16 vCPUs (AMD EPYC).", "Our DFT code, r²SCAN DFPT Γ-point phonons, permittivity and Born charges with their ground state (6 atoms, 72 k-points, further k-points of its own for the field's response): 10 s on 16 vCPUs (AMD EPYC).", "pydefect, finite-size charge corrections, 15 runs: 2 to 3 s each on 4 vCPUs, summing to 36 s.", "Its runs, timed or not, include those on the perfect crystal, and any on an element, but not those behind its hull of competing phases."]}}